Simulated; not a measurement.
{"material": "amorphous In₂₀Ge₁₀As₆Se₆₄", "nominal_atomic_percent": {"As": 6.0, "Ge": 10.0, "In": 20.0, "Se": 64.0}, "how_its_cells_were_made": "A learned potential (a NEP) cooled 6 melts of about 100 atoms (starting temperature 1200 K) at 0.7 to 2.1 K/ps, under 0.3 GPa, and another, PET-MAD, annealed them. VASP, in r²SCAN+rVV10 without spin, then relaxed each glass's atoms and volume at 0 K. The melts were cooled under a load, which was chosen to bring six trial glasses near their measured densities. So fast a quench leaves more disorder than a real glass has, and the composition may really crystallise or unmix.", "cell": "Number 3 of 6. One cell's values scatter about the glass's.", "atoms_in_the_cell": {"As": 6, "Ge": 10, "In": 20, "Se": 64}, "structure": {"method": "A learned potential's quench, last relaxed in r²SCAN+rVV10 by our DFT code.", "cubic_cell_side_angstrom": 14.093, "positions_angstrom": {"As": [[8.24, 10.63, 5.12], [12.92, 11.92, 1.11], [9.55, 8.82, 2.54], [12.24, 5.05, 10.78], [12.71, 2.53, 3.12], [1.92, 9.5, 10.25]], "Ge": [[4.24, 4.09, 0.84], [0.34, 8.47, 2.44], [3.42, 6.47, 2.69], [3.83, 4.28, 7.65], [6.61, 2.29, 6.25], [7.66, 13.98, 12.99], [11.62, 6.61, 7.58], [1.15, 7.32, 7.54], [12.43, 0.69, 7.64], [0.8, 0.08, 3.22]], "In": [[9.39, 13.85, 6.53], [6.94, 2.04, 2.78], [4.12, 13.56, 5.06], [6.15, 9.94, 12.19], [10.52, 11.12, 12.84], [10.27, 2.56, 0.3], [1.23, 4.24, 12.6], [0.03, 12.69, 11.32], [9.54, 3.73, 8.06], [9.73, 4.6, 3.88], [4.2, 13.14, 11.46], [2.26, 11.02, 2.8], [12.52, 5.58, 0.95], [4.99, 6.8, 10.46], [11.78, 11.73, 8.87], [5.02, 13.0, 1.51], [4.87, 7.98, 6.2], [7.64, 5.8, 0.34], [8.7, 7.0, 10.68], [1.71, 14.01, 8.48]], "Se": [[7.14, 0.21, 5.12], [10.16, 5.09, 13.81], [9.59, 2.12, 2.79], [1.16, 6.41, 3.31], [6.64, 9.85, 6.71], [12.32, 13.25, 13.17], [5.88, 0.93, 11.88], [11.85, 0.14, 9.87], [1.86, 13.21, 1.33], [9.64, 5.79, 6.42], [9.91, 4.33, 10.54], [1.89, 5.19, 6.63], [12.35, 4.9, 3.64], [1.0, 2.43, 3.42], [2.92, 2.62, 13.68], [10.19, 9.18, 4.83], [12.27, 9.82, 11.18], [0.28, 6.39, 13.45], [7.09, 4.01, 4.74], [8.4, 13.08, 8.73], [12.59, 13.59, 2.83], [0.33, 10.14, 12.25], [6.83, 5.41, 11.74], [1.55, 13.15, 5.23], [3.56, 8.57, 11.84], [7.55, 8.56, 14.05], [2.73, 9.06, 7.31], [9.58, 8.41, 12.85], [0.55, 7.51, 9.85], [6.76, 8.78, 9.91], [4.34, 11.49, 13.52], [3.77, 3.22, 9.75], [4.92, 7.95, 3.64], [10.55, 8.05, 9.09], [0.34, 1.84, 7.45], [9.46, 1.25, 12.36], [7.56, 13.63, 1.23], [11.88, 12.83, 6.29], [4.44, 1.09, 2.87], [7.52, 10.11, 2.9], [7.33, 2.39, 8.45], [4.3, 13.68, 7.94], [12.88, 2.73, 0.71], [10.83, 2.07, 6.47], [8.15, 11.89, 11.87], [2.73, 5.22, 10.46], [8.24, 6.52, 2.87], [10.56, 11.37, 1.36], [4.48, 11.69, 9.29], [2.04, 9.21, 0.96], [9.34, 10.91, 8.62], [13.22, 7.83, 6.28], [4.2, 2.39, 6.17], [1.93, 0.37, 11.16], [12.26, 8.15, 1.6], [13.33, 3.01, 11.4], [0.2, 10.17, 4.06], [12.85, 4.78, 8.46], [6.52, 3.36, 0.48], [5.58, 5.91, 7.81], [3.87, 4.21, 3.17], [4.73, 11.43, 3.66], [4.09, 6.41, 0.37], [0.39, 11.71, 8.79]]}}, "density": {"method": "The volume that VASP's r²SCAN+rVV10 gave after the learned potential's quench.", "known_error": "It was about 4% under the measured density in 32 chalcogenide glasses and films.", "g_per_cm3": 5.06}, "thermal_conductivity": {"method": "Calculated by the harmonic theory of Allen and Feldman, in r²SCAN+rVV10 without spin, by our plane-wave PAW DFT code. That relaxed the cell's atoms again at its volume, to 0.003 eV/Å, and found its force constants by perturbation theory, at 300 eV and Γ. They were interpolated to 4×4×4 wavevectors, with the long-ranged forces of the Born charges. A mode's diffusivity sums its couplings to the others by the heat flux, and we gave that sum's delta function a Gaussian's standard deviation of 0.41 meV, which is four spacings of the lower half of the modes. The modes have Bose–Einstein statistics, and the structure is frozen at every temperature. Anharmonicity, the long free paths of sound waves, any electrons' heat and a film's interfaces are left out.", "known_error": "It usually reads low, and it failed its check on changes. For about 35 chalcogenide glasses and films at room temperature, it gave a median of about 0.75 of the measured value, and 0.6 to 1.15 for eight in ten. Most bulk selenides read about 0.7, as did Ge₂Sb₂Te₅, the best-measured film, while one laboratory's films and two Te-rich glasses mostly read high. It followed the changes among bulk Ge–Ga–Se glasses, but among like tellurides it did worse than assuming none. Other temperatures are unchecked, and many such glasses soften or crystallise below 600 K.", "at_300_k_w_per_m_k": 0.185, "along_x_y_and_z_at_300_k_w_per_m_k": [0.216, 0.174, 0.167], "by_temperature_w_per_m_k": {"100 K": 0.164, "150 K": 0.176, "200 K": 0.181, "250 K": 0.184, "300 K": 0.185, "400 K": 0.187, "500 K": 0.188, "600 K": 0.188}}, "dielectric_response": {"method": "Perturbation theory in r²SCAN+rVV10 by our DFT code, on one shifted k-point, with the ions' part from the harmonic modes at Γ. One soft mode can dominate that part in a cell.", "known_error": "These weren't checked against measurements, and defect levels in a quenched cell's gap can inflate them. In 99 chalcogenide cells the electronic constant was a median 6% above that of a method in VASP, and the static one 9%. In this cell, the program warned that the k-points may be too few for this response.", "electronic_dielectric_constant": 8.3, "static_dielectric_constant": 16.5, "mean_born_charges_e": {"As": 2.44, "Ge": 2.69, "In": 3.1, "Se": -1.62}}, "notes_on_the_results": {"remarks": ["1 of the 6 melts showed Bragg peaks at first, and ended amorphous only when cooled again, faster."]}, "run_times": ["r²SCAN+rVV10 relaxation, perturbation theory with a field and Allen–Feldman sums in our DFT code (100 atoms): 975 s on 16 vCPUs (AMD EPYC)."]}